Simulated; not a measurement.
{"property": "XPS core-level shifts at a defect", "host": "zinc-blende GaAs", "formula": "GaAs", "space_group": "F-43m", "defect": "Sb on a site of Ga", "symbol": "Sb_Ga(+2)", "charge": 2, "series": ["Core-level shifts of the host's atoms around a guest on a site of Ga in zinc-blende GaAs"], "method": "Every value is calculated by DFT, and not measured, in the plane-wave PAW program VASP 6.6.1. The cell has 216 sites, on a lattice from r²SCAN in our DFT code, with one mean-value k-point, a cutoff of 410 eV, a finer grid for the density than usual and the PAW files As_GW, Ga_GW and Sb_d_GW. The Ga that gets a hole has Ga_d_GW instead, whose d shell is in the valence, both with the hole and without, but not in the relaxation or the table of atoms. The start is the lowest state of this charge in an earlier search of many sites, shapes and spins, in r²SCAN and HSE06. Its relaxation is in the meta-GGA r²SCAN, as a closed shell. That state's bonds, charges and core levels are used to choose at most three atoms, within 5.5 Å of the defect. On that structure, r²SCAN, the screened hybrid HSE06 and the GGA PBEsol give each one's binding energy as the difference of two total energies (ΔSCF), without and with a whole core hole. Its electron leaves the cell, the valence electrons relax, and the atoms and the other core electrons are held. The hole has no spin, and there is no spin–orbit coupling. Such an energy holds a constant of the PAW file, so only its shift is given, from a reference in the same supercell. Our own code aligns each cell with the perfect one by its far atoms' core levels, and takes out the potential of a charged defect's images, as Kumagai and Oba's point charges (Phys. Rev. B 89, 195205) in the crystal's calculated static permittivity. Bader charges are from critic2, with the smooth valence density summed in the whole density's basins, so they can differ from all-electron ones. The warm-ups start from neutral atoms' density, which in a charged cell draws a harmless warning from VASP's mixer (BRMIX).", "definitions": "A positive shift is to a higher binding energy. It's that between two peaks of one sample, with one Fermi level, in the limit of few defects. A defect that moves the Fermi level also moves all the peaks together, which isn't counted. A charged defect's own potential is counted, with no screening by free carriers or by a nearby defect of the other sign. The initial-state part is from the Kohn–Sham core level in the ground state, and the screening part is the rest, which is negative where the electrons screen the hole better than at the reference. The final state is the one that an SCF with a closed shell reached, and there are no satellites, widths or intensities. Few atoms lie beside a dilute defect, so a shift doesn't show that its peak could be seen. A small v is a vacancy.", "lab_check": "This method missed its lab check, whose mark was a mean miss of 25%. On 36 shifts of a host's atom with one or two known bonds changed, r²SCAN's mean miss was 0.63 eV, or 56% of the measured shifts' mean size (59% in HSE06 and 52% in PBEsol). Of the 34 that were measured at 0.3 eV or more, it gave 33 the right sign and 1 almost no shift, but it gave the smaller shift of Si–H in silicon the wrong sign. All are lines of O, C, Si, Ge or As, so no metal's line was checked, and none was measured at a lone defect in a bulk crystal. They are of the same bond at a surface, at an interface or in a film, where its strain, screening and charge differ. Our shift was too large in 13 of the 14 where our defect was charged (mostly O–H), and too small in 15 of the 22 where it was neutral. On 6 shifts between two forms of a guest, mostly in heavily doped or implanted samples, r²SCAN's mean miss was 2.55 eV (89%), with every sign right. Most of that miss is from two shifts in SiO₂ between forms of opposite charge, which it made about 2.5 times too large.", "known_error": "In our tests in r²SCAN, a cell about twice as large moved 35 shifts at 16 charged defects by a mean 0.02 eV (1.5% of their mean size) and at most 0.08, and 12 shifts at 6 neutral ones by a mean 0.04 eV (6%) and at most 0.15, at a deep defect in silicon. A cutoff of 600 eV with harder PAW files for the light elements moved 20 shifts by a mean 0.01 eV (0.7%). Like atoms' core levels in the perfect cells differ by up to 0.04 eV, and mostly by under 0.01, so a shift of under 0.1 eV means little. Searching 47 defects again, with three times the random moves, found a state that was over 0.1 eV lower at 5 of their 154 stable charges (3%), all in oxides.", "notes": ["Sb's own line isn't given, as this defect is the reference for Sb's other forms in this crystal.", "With one k-point, atoms that should be alike beside a deep defect in silicon can differ in their places and shifts, and the most shifted of them is the one given. This host's narrow gap probably gives it the same error.", "This PAW file for As freezes the shallow 3d shell that holds the hole, which can put its shifts off, above all beside O or F. "], "lines": [{"line": "As 3d", "atom": "As4", "which": "the As whose bonds the defect changes most, or one of several such, which is on or near a site of its own, 2.6 Å from the nearest part of the defect", "neighbours_in_r²SCAN": "3 Ga at 2.50 Å and 1 Sb at 2.62 Å", "Bader_charge_in_r²SCAN_e": -0.54, "against": "the line of As in the perfect crystal", "note": "With the hole the lowest empty level lies only 0.15 eV in PBEsol above the highest filled one, at this k-point, and the far atoms feel only part of the charge that they do of a hole in the perfect crystal (64% in PBEsol). So some charge may have fallen towards that hole, or another final state may lie close by, and this shift is less sure.", "shift_eV": {"r²SCAN": 1.0, "HSE06": 1.05, "PBEsol": 0.91}, "agreement_between_methods": "The three methods agree on the sign. They span 0.14 eV, or 14% of their mean size.", "parts_in_r²SCAN_eV": {"initial_state": 1.12, "screening": -0.12}, "alignment_and_images_included_in_r²SCAN_eV": 0.36, "reference_sites_in_r²SCAN": [{"neighbours": "4 Ga at 2.45 Å", "Bader_charge_e": -0.67}]}, {"line": "Ga 2p", "atom": "Ga15", "which": "of the Ga at and around the defect, the one with the largest initial-state shift, which is on or near a site of its own, 4.1 Å from the nearest part of the defect", "neighbours_in_r²SCAN": "4 As at 2.44 to 2.50 Å", "Bader_charge_in_r²SCAN_e": 0.66, "against": "the line of Ga in the perfect crystal", "shift_eV": {"r²SCAN": 0.52, "HSE06": 0.53, "PBEsol": 0.49}, "agreement_between_methods": "The three methods agree on the sign. They span 0.04 eV, or 8% of their mean size.", "parts_in_r²SCAN_eV": {"initial_state": 0.53, "screening": -0.01}, "alignment_and_images_included_in_r²SCAN_eV": 0.35, "reference_sites_in_r²SCAN": [{"neighbours": "4 As at 2.45 Å", "Bader_charge_e": 0.67}]}], "structure_in_r²SCAN": {"shape": "One Sb lies on a 4-fold site of Ga, with 4 As at 2.62 Å.", "largest_force_eV_per_Å": 0.02, "triplet_above_the_closed_shell_at_this_structure_and_k_point_eV": 1.02, "nearest_and_most_shifted_atoms": {"columns": "atom, x, y and z (Å from the defect's middle), Bader charge (e), and initial-state shift (eV; As 3d and Ga 2p) from its own site in the perfect crystal, or for one of the defect's own atoms from its reference. The initial-state shifts of Ga are rough here, with the d shell frozen, which has moved them by up to 0.6 eV, or more than their size", "rows": ["Sb1 0.000 0.000 0.000 +0.56 –", "As2 -1.501 -1.514 1.516 -0.54 +1.12", "As3 1.516 -1.515 -1.501 -0.54 +1.12", "As4 1.516 1.501 1.515 -0.54 +1.12", "As5 -1.511 1.512 -1.512 -0.54 +1.11", "Ga6 0.058 2.884 -2.883 +0.66 +0.51", "Ga7 -2.882 -0.057 -2.884 +0.66 +0.51", "Ga8 -2.883 2.884 0.057 +0.66 +0.51", "Ga9 -2.880 -2.888 -0.049 +0.66 +0.51", "Ga10 -2.879 0.050 2.889 +0.66 +0.51", "Ga11 -0.048 -2.889 -2.880 +0.66 +0.51", "Ga12 -0.047 2.881 2.889 +0.66 +0.51", "Ga13 2.891 2.880 -0.050 +0.66 +0.51", "Ga14 2.890 0.050 -2.881 +0.66 +0.51", "Ga15 2.893 -0.063 2.890 +0.66 +0.52", "Ga16 0.063 -2.891 2.892 +0.66 +0.52", "Ga17 2.893 -2.890 0.062 +0.66 +0.52"]}, "primitive_cell_Å": ["2.8340 -2.8341 0.0000", "-2.8340 0.0000 -2.8340", "2.8340 2.8341 0.0000"], "supercell_matrix": [[3, 6, 3], [3, 0, 3], [3, 0, -3]], "nearest_image_Å": 17}, "run_times": ["r²SCAN relaxation in VASP, with core levels and a triplet's single point (216 atoms): 2,000 s on 16 vCPUs (AMD EPYC).", "r²SCAN relaxation of the perfect cell in VASP, with core levels (216 atoms): 655 s on 16 vCPUs (AMD EPYC).", "r²SCAN single point in VASP, and its Bader charges in critic2, 2 runs (216 atoms): 976 to 1,181 s each on 16 vCPUs (AMD EPYC, Intel Xeon).", "r²SCAN single points without a core hole and with each, in VASP, from a semilocal warm-up, 4 runs (216 atoms): 730 to 1,392 s each on 16 vCPUs (AMD EPYC, Intel Xeon).", "HSE06 single point without a core hole, in VASP, from a semilocal warm-up, 4 runs (216 atoms): 1,531 to 3,619 s each on 16 vCPUs (AMD EPYC).", "HSE06 single point with a core hole, in VASP, from a semilocal warm-up, 4 runs (216 atoms): 1,613 to 3,316 s each on 16 vCPUs (AMD EPYC, Intel Xeon).", "PBEsol single points without a core hole and with each, in VASP, from a semilocal warm-up, 4 runs (216 atoms): 542 to 630 s each on 16 vCPUs (AMD EPYC).", "PBEsol single point without a core hole, in VASP, from a semilocal warm-up (216 atoms): 140 s on 16 vCPUs (Intel Xeon)."]}